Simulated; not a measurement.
{"formula": "CaMn2PN", "space_group": "Cmcm", "property": "dielectric response", "method": {"name": "r²SCAN finite displacements for the vibrations and the Born charges, by forces and Berry phases, and HSE06 perturbation theory for the electronic permittivity, at 0 K, in its magnetic order", "program": "dft", "known_error": "In our tests of this method on magnetic insulators in which HSE06 gave a value, most of them with a U, the electronic permittivity was typically 5% from the measured one (12 crystals, whose mean errors reached 10%), and the static one typically 7% (15, many measured at room temperature, whose mean errors reached 21%)."}, "notes": ["Perturbation theory here doesn't take r²SCAN with spin, so the electronic permittivity is HSE06's, on the same structure.", "The indices and the reflectance, at normal incidence, hold well below the gap and above the vibrations, and the polarisability is by Clausius and Mossotti's relation. A single permittivity is a mean over directions, and the single index and the reflectance follow from the mean electronic permittivity. The principal indices are listed lowest first, and the birefringence is their spread.", "Tensors have x along a and y in the plane of a and b, and a Born tensor is that of the atom at its site's listed position, with a row for each direction of the field.", "The listed frequencies are harmonic, at Γ and transverse, with each degenerate set given once. Stability away from Γ wasn't calculated.", "The remaining notes are on the crystal's structure and ground state.", "r²SCAN can choose the wrong magnetic order, or give one to a crystal that really has none."], "caution": "Some of these results are doubtful; see the notes after them.", "structure": {"cell": {"a": 3.675, "b": 11.211, "c": 7.044}, "sites": [["Ca", "4c", 0, 0.4636, 0.25], ["Mn", "8f", 0, 0.1632, 0.0525], ["P", "4c", 0, 0.7344, 0.25], ["N", "4a", 0, 0, 0]], "relaxed_in": "r²SCAN", "starting_structure": "a calculated one, made by putting other elements into a structure from the Materials Project or the Crystallography Open Database and relaxing it with the learned potential PET-OMat"}, "values": {"static_permittivity": 16.7, "electronic_permittivity": 11.3, "ionic_permittivity": 5.41, "refractive_index": 3.36, "principal_refractive_indices": [3.208, 3.329, 3.53], "birefringence": 0.323, "reflectance_below_the_gap": 0.293, "electronic_polarisability_Å3_per_formula_unit": 13.4, "static_permittivity_tensor": [[15.3, 0, 0], [0, 16.7, 0], [0, 0, 18.0]], "electronic_permittivity_tensor": [[10.3, 0, 0], [0, 11.1, 0], [0, 0, 12.5]], "born_charges_e": [{"site": "Ca", "mean": 2.52, "tensor": [[2.67, 0, 0], [0, 2.68, 0], [0, 0, 2.22]]}, {"site": "Mn", "mean": 1.06, "tensor": [[0.39, 0, 0], [0, 1.46, -0.13], [0, -0.33, 1.34]]}, {"site": "P", "mean": -1.51, "tensor": [[-1.74, 0, 0], [0, -0.17, 0], [0, 0, -2.62]]}, {"site": "N", "mean": -3.14, "tensor": [[-1.72, 0, 0], [0, -5.43, -0.66], [0, 0.5, -2.27]]}], "infrared_active_frequencies_cm-1": [161, 183, 189, 216, 229, 266, 291, 333, 339, 358, 405, 720, 725], "permittivity_that_each_adds": [0.0, 0.83, 0.46, 0.31, 0.56, 0.01, 0.48, 0.86, 0.37, 0.54, 0.03, 0.95, 0.0], "other_optical_frequencies_cm-1": [161, 161, 168, 177, 198, 199, 203, 217, 271, 281, 312, 320, 321, 364], "highest_polar_longitudinal_frequency_cm-1": 809}, "ground_state": {"method": "r²SCAN", "program": "dft", "energy_above_hull_meV_per_atom": 0, "magnetic_order": "antiferromagnetic"}, "notes_on_the_results": {"notes": ["Of the 5.41 that the ions add to the mean permittivity, 0.95 comes from the vibration at 720 cm⁻¹ (kinetic energy 89% N and 11% Mn), 0.86 from that at 333 cm⁻¹ (92% N) and 0.83 from that at 183 cm⁻¹ (73% Ca and 17% Mn). The polar vibrations' mean frequency, weighted by what each adds and taken over inverse squares, is 263 cm⁻¹.", "The lowest optical vibration's kinetic energy is 90% Mn, and the highest one's 90% N.", "Where the gap without exact exchange is narrow or closed, as it is here, HSE06's electronic permittivity can be far off.", "Whether it has a gap depends on its magnetic state, since it is a metal in at least one other that was tried.", "The structure's symmetry forbids piezoelectricity.", "For comparison, the crystal was relaxed again and calculated wholly in PBEsol, with a U of 3.9 eV on Mn. Its volume there is 9.4% larger. Its gap on the k-mesh is then 1.12 eV. That gives a mean electronic permittivity of 10.95 and a static one of 21.0, with the lowest vibration at 123 cm⁻¹. That relaxation, and any run in PBEsol with phonons or Berry phases, count in this record's times, but not in its values.", "The remaining notes are on the crystal's structure and ground state.", "Calculated moments can open a gap as narrow as this crystal's in one that is really a metal, as r²SCAN's do in TaSe₂, though a real gap may also be wider."]}, "run_times": {"this_property": ["r²SCAN finite-difference Γ-point phonons with their ground state (10 atoms, 300 k-points, spin-polarised): 5.5 min on 16 vCPUs (AMD EPYC).", "r²SCAN single point with Berry-phase polarisation, 13 runs (10 atoms, 600 k-points, spin-polarised): 23 to 61 s each on 16 vCPUs (AMD EPYC), summing to 8.6 min.", "HSE06 single point (10 atoms, 48 k-points, spin-polarised): 28 s on 16 vCPUs (AMD EPYC).", "HSE06 DFPT permittivity and Born charges with their ground state (10 atoms, 48 k-points, further k-points of its own for the field's response, spin-polarised): 8.3 min on 32 vCPUs (AMD EPYC).", "PBEsol+U single point, 2 runs (10 atoms, spin-polarised): 16 s (72 k-points) and 29 s (240 k-points) on 4 vCPUs (AMD EPYC).", "PBEsol+U relaxation, 2 runs (10 atoms, 120 k-points, spin-polarised): 18 s (2 steps) and 41 s (7 steps) on 4 vCPUs (AMD EPYC).", "PBEsol+U single point with band energies (10 atoms, 240 k-points, bands at 98 k-points, spin-polarised): 19 s on 16 vCPUs (AMD EPYC).", "PBEsol+U single point with band energies, 2 runs (10 atoms, 240 k-points, spin-polarised): 26 s (bands at 12 k-points) and 28 s (bands at 10 k-points) on 4 vCPUs (AMD EPYC).", "PBEsol+U DFPT Γ-point phonons, permittivity and Born charges with their ground state (10 atoms, 144 k-points, further k-points of its own for the field's response, spin-polarised): 78 s on 16 vCPUs (AMD EPYC).", "Together these used 8.9 vCPU-hours."]}}